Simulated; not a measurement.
{"formula": "CsTmO2", "space_group": "R-3m", "property": "refractive index and optical absorption", "method": {"name": "r²SCAN by independent particles, moved to HSE06's gap, without excitons, local fields, phonons or spin–orbit coupling", "program": "our DFT code", "known_error": "We have no test with 4f electrons held in the core, and in our tests on 54 other crystals with direct gaps over 1.2 eV, it missed the refractive index measured below the gap by 3% on average."}, "notes": ["The 4f electrons of Tm are held in the core, so every transition from or to them is missing, and the real crystal can absorb light below these onsets.", "The onsets share the error of HSE06's gap. In our tests on six semiconductors with 4f electrons in the core, HSE06's gap was narrower than the measured one, mostly an edge of absorption, by 0.35 eV on average and by up to 0.6.", "Coordinates of k are in the reciprocal axes of the conventional cell.", "The remaining notes are on the crystal's structure and ground state.", "Tm is calculated as trivalent, with its 4f electrons held in the core, so their moment and levels are left out. Its PAW file is pslibrary's, regenerated with an added f projector that was set by agreement with VASP.", "Tm's empty 4f level may really lie below the conduction band, and narrow the gap.", "The gap in r²SCAN is usually too narrow, unless a real 4f level lies inside it."], "values": {"refractive_index_at_long_wavelengths": 1.91, "electronic_permittivity": 3.64, "refractive_index_at_589_nm": 1.94, "refractive_index_at_589_nm_by_polarisation": {"across c": 1.96, "along c": 1.91}, "birefringence_at_long_wavelengths": 0.046, "birefringence_at_589_nm": 0.045, "abbe_number": 40, "onset_of_direct_absorption_at_1_per_μm_eV": 4.16, "onset_above_band_gap_eV": 0.27, "onset_of_direct_absorption_at_10_per_μm_eV": 6.07, "direct_absorption_at_589_nm_per_μm": 0, "efficiency_of_an_ideal_solar_cell_0.5_μm_thick_by_direct_absorption_percent": 0.0}, "structure": {"cell": {"a": 3.471, "c": 20.444}, "sites": [["Cs", "3a", 0, 0, 0], ["Tm", "3b", 0, 0, 0.5], ["O", "6c", 0, 0, 0.2205]], "relaxed_in": "r²SCAN", "starting_structure": "a calculated one from the Alexandria database"}, "ground_state": {"method": "r²SCAN", "program": "our DFT code", "energy_above_hull_meV_per_atom": 0, "magnetic_order_without_4f_moments": "none"}, "notes_on_the_results": {"notes": ["Every transition is moved up by 0.91 eV, which makes the least direct gap 4.12 eV, as in HSE06. The band gap in HSE06 is 3.89 eV, and without phonons nothing is absorbed between the two.", "The transition across r²SCAN's least direct gap, at the zone-boundary point k = (0, 0.5, 1), is weak: its Kane energy 2|p|²/m is 0.39 eV, as a mean over polarisations (0.13 across c and 0.90 along c). No transition at that point up to 3.0 eV higher has a mean Kane energy of 1 eV.", "Some polarisation reaches 1 per μm at 4.12 eV, and at 4.41 eV all of them do, a spread of 0.28 eV. By axis, it is first reached at 4.41 eV across c and 4.12 eV along c.", "Up to 11 eV, the mean ε₂, smoothed by 0.1 eV, has peaks of 4.7 at 8.1 eV and 4.5 at 9.2 eV."]}, "run_times": {"this_property": ["Our DFT code, HSE06 single point with band energies (4 atoms, 81 k-points, bands at 4 k-points): 22 s on 16 vCPUs (Intel Xeon).", "Our DFT code, r²SCAN single point with independent-particle optics (4 atoms, 256 k-points, 36 bands, k·p interpolation between the k-points): 31 s on 4 vCPUs (Intel Xeon).", "Our DFT code, r²SCAN single point with independent-particle optics (4 atoms, 256 k-points, 1 k-point for the optics, 13 empty bands): 8 s on 4 vCPUs (Intel Xeon).", "Together these used 8.5 vCPU-minutes."]}}